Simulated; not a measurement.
{"step": "Al(N(CH3)2)(Cp)* → Al(N(CH3)2)* + (Cp)*", "abbreviations": {"Cp": "cyclopentadienyl, C5H5"}, "face": "θ-CuAl₂(101)", "about": "Part of a network of reactions for the thermal atomic layer deposition of CuAl2 on itself. The slab was cut from the crystal at rev-vdW-DF2's lattice (a = 6.044, c = 4.870 Å), and is 6.3 Å thick, with its lowest 42% of atoms held and Al and Cu outermost. In rev-vdW-DF2 its surface energy is 20% above that of the lowest face that was tried, (001), at chemical potentials midway between those of the film's equilibria with its two neighbouring solids. In rev-vdW-DF2's tests of this slab with Cl, CO and an adatom, a finer k-mesh than the energies' moved an energy of adsorption by up to 0.03 eV (2.5%), a wider cell (where the site was the same) by 0.01 eV (1.1%), and more held layers by 0.11 eV (10.4%), where the percentages are of those energies' mean size. By rev-vdW-DF2's static energies this ending would take up more Al even at the film's Al-poor limit, so a lone fragment here binds to a face that would probably be partly covered. The film is taken to be this form of the crystal, though it may grow in another, or be amorphous.", "method": "Plane-wave PAW DFT in our DFT code. rev-vdW-DF2 made the structures and vibrations, from starts that learned potentials proposed, and r²SCAN+rVV10, optB88-vdW and RPBE are single points on those structures. optB88-vdW is close kin to rev-vdW-DF2, so their agreement shows little, and RPBE has no dispersion, so it binds large fragments too weakly. A star marks what is adsorbed. Each fragment is alone in its cell on a clean face, where a film that grows is crowded and rough. Energies are electronic, with no zero-point energy unless they say so. The slab is Al48Cu24, with its lowest 30 atoms held, in a cell of 1.41 nm² by 25 Å, with a dipole correction. Its k-mesh is 2×2 shifted for structures and 3×3 shifted for energies, which are extrapolated from a Gaussian smearing of 0.2 eV. Each energy had a search for lower electronic states. rev-vdW-DF2's also tested for a magnet, and the other methods have spin only where it found one. Wavenumbers are with the slab held still, so by the reduced mass the stretch of a bond to one of its atoms is too low, by up to about half where that atom is much the lighter. Reactants and products are each at their lowest found, and apart, from runs that aren't among those timed here. Atoms count as bonded within 1.22 times the sum of their covalent radii plus 0.1 Å, and hollows of different stacking aren't told apart.", "search": "The learned potential PET-MAD began 32 scans, and refined the lowest, which it also tried at 24 other places. Another learned potential climbed from 32 copies of the lowest tops. DFT tried 2 of the lowest paths, and a lower one may exist. Moves between sites and conformers are taken to be faster than the step. One calculator jumped between all these structures, which is the likely cause of any warning on its trajectory's energy.", "known_errors": ["Against 15 barriers of small molecules on Ru, Rh, Ir and NiAl, derived from measurements (three are those of functionals that match molecular beams, one of them RPBE), the mean absolute error was 0.41 eV (46% of the mean size) in rev-vdW-DF2, 0.50 (55%) in r²SCAN+rVV10, 0.35 (39%) in optB88-vdW and 0.16 (18%) in RPBE. On average rev-vdW-DF2 put the 7 from the gas 0.56 eV (77%) too low, the 5 splittings on the surface 0.29 eV (31%) too low and the 3 recombinations 0.28 eV (22%) too high. In rev-vdW-DF2, 29 differences between them of over 0.2 eV (0.87 on average) were 58% off, and 86% had the right sign. So rev-vdW-DF2 missed our pass mark (0.2 eV and 25%, with differences under 50% off and 85% right in sign). RPBE met it. Trends between faces are barely tested. No measured case had a halogen, a precursor or a large ligand, or was on Mo or a silicide.", "In all 26 whole reactions that were checked against tabulated enthalpies (of metal halides, carbonyls and RuO₄), all four methods put the way from the gaseous precursor to the film too far uphill, by a mean 1.6 to 1.9 eV a molecule (47% to 57% of the mean size). Their spread doesn't show this error, and how it's shared among the steps is unknown.", "A random 162 steps were searched again on PET-MAD alone, about three times as hard and from another seed. In rev-vdW-DF2 its top was over 0.1 eV lower (about 14% of a typical barrier) in 24, and that much higher in 11. Only 10 of the lower ones were converged saddles that lead to the products, and those were at most 0.5 eV lower.", "As a test of the program alone, VASP made r²SCAN+rVV10 single points on the same structures for 1099 steps of smaller fragments without spin. Its barriers differed from our DFT code's by a mean 0.004 eV (0.6% of their mean size), and by at most 0.03."], "outcome": "The top is a saddle that was converged on DFT's forces, with a negative curvature along its mode. DFT relaxations from its two sides gave the structures before and after it. Those could stop at 0.05 eV/Å, so either may be a shelf and no true minimum.", "top_above_the_reactants_eV": {"rev-vdW-DF2": 0.43, "r²SCAN+rVV10": 0.47, "optB88-vdW": 0.49, "RPBE": 0.56, "range": "0.13 eV, 27% of their mean size (0.06 eV without RPBE)"}, "reaction_energy_eV": {"rev-vdW-DF2": 0.17, "r²SCAN+rVV10": 0.13, "optB88-vdW": 0.29, "RPBE": 0.3, "range": "0.17 eV, 76% of their mean size (0.16 eV without RPBE)", "signs": "agree"}, "rates": {"about": "By transition-state theory, at kT/h over the highest in free energy of the top and the two sides, with no tunnelling, diffusion or count of equivalent paths. Where two fragments meet, a constant is per site, and is to be multiplied by both coverages. The adsorbate's atoms vibrate harmonically on a rigid slab, with imaginary modes and those under 50 cm⁻¹ raised to that, which understates the entropy of what is loosely bound.", "°C": [200, 300, 400], "forward": {"rev-vdW-DF2_zero_point_change_to_the_top_eV": -0.04, "rev-vdW-DF2_prefactor_over_the_top_at_300_°C_per_s": "1.7e+12", "log10_rate_constant_per_s": {"rev-vdW-DF2": [8.0, 8.7, 9.3], "r²SCAN+rVV10": [7.6, 8.4, 9.0], "optB88-vdW": [7.4, 8.3, 8.9], "RPBE": [6.6, 7.6, 8.4], "range": [1.4, 1.1, 0.9], "range_without_RPBE": [0.6, 0.4, 0.4]}}, "backward": {"rev-vdW-DF2_zero_point_change_to_the_top_eV": -0.01, "rev-vdW-DF2_prefactor_over_the_top_at_300_°C_per_s": "3.7e+12", "log10_rate_constant_per_s": {"rev-vdW-DF2": [9.9, 10.4, 10.8], "r²SCAN+rVV10": [9.0, 9.7, 10.1], "optB88-vdW": [10.6, 11.0, 11.2], "RPBE": [10.0, 10.5, 10.8], "range": [1.6, 1.3, 1.1], "range_without_RPBE": [1.6, 1.3, 1.1]}}}, "in_rev-vdW-DF2": {"apart": {"Al(N(CH3)2)(Cp)*": "Al to 2 Al and 1 Cu; N to 1 Al", "Al(N(CH3)2)*": "Al to 5 Al and 1 Cu; N to 1 Al", "(Cp)*": "C to 1 Al; C to 1 Cu"}, "along_the_path": {"before": {"eV_against_the_top_on_the_structures_mesh": -0.28, "parting_Al1–C15_Å": 2.13, "bonded": "Al to 2 Al and 1 Cu; N to 1 Al; C to 1 Al"}, "top": {"eV_against_the_top_on_the_structures_mesh": 0.0, "parting_Al1–C15_Å": 3.0, "bonded": "Al to 4 Al and 1 Cu; N to 1 Al; C to 1 Al"}, "after": {"eV_against_the_top_on_the_structures_mesh": -0.14, "parting_Al1–C15_Å": 3.98, "bonded": "Al to 5 Al and 1 Cu; N to 1 Al; C to 1 Al (×2)"}}, "at_the_top": {"bonds_to_the_slab_Å": {"Al1–Cu(s)": [2.34], "Al1–Al(s)": [2.66, 2.88, 2.92, 3.0], "N6–Al(s)": [2.08], "C11–Al(s)": [2.16]}, "own_bonds_Å": {"Al1–N6": 1.95, "C2–N6": 1.49, "N6–C7": 1.49, "C11–C13": 1.44, "C13–C15": 1.4, "C15–C17": 1.43, "C11–C19": 1.46, "C17–C19": 1.39}, "bader_charge_e": -0.59, "bader_charges_e": {"Al1": 1.0, "C2": 0.28, "N6": -1.52, "C7": 0.28, "C11": -0.45, "C13": -0.07, "C15": -0.12, "C17": -0.04, "C19": -0.14}, "work_function_eV": {"clean": 4.6, "with_it": 3.94}, "d_band_centre_of_the_bonded_atoms_when_clean_eV": -3.3, "largest_move_of_a_slab_atom_Å": 0.18, "wavenumbers_cm-1": "44i 48 75 86 93 111 137 147 155 185 196 219 251 261 277 353 406 519 575 591 710 725 763 811 817 840 865 867 972 998 1005 1044 1054 1072 1081 1104 1129 1196 1234 1308 1360 1382 1396 1407 1413 1431 1435 1452 1457 2905 2909 2969 2974 2986 3003 3051 3079 3096 3126 3131", "structure_Å": "Al1 0.00 0.00 0.95; C2 -2.29 0.06 2.66; H3 -1.72 0.33 3.57; H4 -3.24 -0.41 2.97; H5 -2.53 0.98 2.10; N6 -1.51 -0.88 1.81; C7 -1.23 -2.10 2.62; H8 -0.67 -1.84 3.53; H9 -2.18 -2.58 2.91; H10 -0.64 -2.82 2.03; C11 3.69 -1.99 2.15; H12 4.34 -2.87 2.14; C13 2.34 -2.02 2.66; H14 1.72 -2.91 2.71; C15 2.00 -0.73 3.06; H16 1.07 -0.43 3.56; C17 3.13 0.13 2.86; H18 3.15 1.20 3.06; C19 4.17 -0.62 2.34; H20 5.18 -0.28 2.12; Al(s) -0.26 0.35 -1.93; Al(s) 0.84 -2.12 -0.81; Cu(s) 1.88 0.25 -0.42; Al(s) 0.47 2.43 -0.02; Al(s) -2.50 -1.40 0.05; Al(s) 3.47 -1.53 0.05"}}, "run_times": ["a search for a fragment's poses with the learned potential PET-MAD (92 atoms): 1,014 s on 16 vCPUs (AMD EPYC).", "a search for a step's saddles with the learned potential PET-MAD (92 atoms): 1,723 s on 16 vCPUs (Intel Xeon).", "rev-vdW-DF2 search for a saddle and its ends in our DFT code, with the learned potential PET-MAD choosing the steps, 2 runs (92 atoms): 293 to 421 s each on 16 vCPUs (AMD EPYC, Intel Xeon).", "rev-vdW-DF2 relaxation of a slab in our DFT code (72 atoms): 53 s on 16 vCPUs (Intel Xeon).", "rev-vdW-DF2 single point on a slab in our DFT code, with a search for lower electronic states, 3 runs (72 to 92 atoms): 18 to 405 s each on 16 vCPUs (AMD EPYC, Intel Xeon).", "r²SCAN+rVV10 single point on a slab in our DFT code, with a search for lower electronic states, 2 runs (72 to 92 atoms): 144 to 322 s each on 16 vCPUs (AMD EPYC, Intel Xeon).", "optB88-vdW single point on a slab in our DFT code, with a search for lower electronic states, 2 runs (72 to 92 atoms): 32 to 138 s each on 16 vCPUs (Intel Xeon).", "RPBE single point on a slab in our DFT code, with a search for lower electronic states, 2 runs (72 to 92 atoms): 27 to 53 s each on 16 vCPUs (AMD EPYC, Intel Xeon).", "searches for saddles and their ends with a learned potential, and not DFT (92 atoms): 49 s on one shared H100.", "rev-vdW-DF2 force constants of an adsorbate by finite differences in our DFT code, 4 runs (92 atoms): 456 to 1,396 s each on 16 vCPUs (AMD EPYC, Intel Xeon)."]}